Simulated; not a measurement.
{"formula": "PtInF6", "space_group": "C2/m", "property": "band gap and magnetic moments under pressure", "method": {"name": "r²SCAN+rVV10, from cells of slightly less and more volume with the shape and atoms relaxed, at 0 K", "program": "dft", "known_error": "In our tests of r²SCAN on nine mostly stiff crystals without moments, the gap's dE/d ln V was on average 1.0 eV from the measured one and its dE/dP 7 meV per GPa, though a soft crystal's error per GPa can be many times that, and those tests say nothing of a magnet's slopes."}, "notes": ["Its molecules, chains or layers are only weakly bound to one another, so the modulus, and any slope per GPa, is rough.", "The slopes leave out spin–orbit coupling, which can change them.", "The remaining notes are on the crystal's structure and ground state.", "Without a U, the gap in r²SCAN+rVV10 of a compound with moments on an open d shell can be several times too narrow.", "With spin–orbit coupling a gap in r²SCAN+rVV10 is usually too narrow, so it needn't be nearer the real one than the gap without.", "The magnetic orders were compared without spin–orbit coupling, which is strong on Pt, and can change which is lowest.", "r²SCAN+rVV10 can choose the wrong magnetic order, or give one to a crystal that really has none."], "caution": "Some of these results are doubtful; see the notes after them.", "values": {"gap_slope_with_pressure_meV_per_GPa": -9.3, "gap_slope_with_log_volume_eV": 0.34, "least_direct_gap_slope_with_log_volume_eV": 1.94, "log_moment_slope_with_log_volume": 0.0, "hydrostatic_bulk_modulus_GPa": 36.5}, "structure": {"cell": {"a": 5.321, "b": 8.147, "c": 5.301, "beta": 105.05}, "sites": [["Pt", "2a", 0, 0, 0], ["In", "2d", 0, 0.5, 0.5], ["F", "4i", 0.2753, 0, 0.7499], ["F", "8j", 0.2235, 0.1581, 0.2435]], "relaxed_in": "r²SCAN+rVV10", "starting_structure": "a calculated one from the Alexandria database"}, "ground_state": {"method": "r²SCAN+rVV10", "program": "dft", "energy_above_hull_meV_per_atom": 133, "band_gap_eV": 1.45, "band_gap_with_spin_orbit_eV": 1.31, "magnetic_order": "ferromagnetic", "kind_of_order_is_decided_in_this_method": false}, "notes_on_the_results": {"notes": ["With 2% less and more volume (steps of 0.02 in ln V), and the shape and atoms relaxed, in the same magnetic order, the pressure changes by +0.81 and −0.66 GPa, which is a bulk modulus of 36.5 GPa. Each 1% of volume changes a by 0.10%, b by 0.73% and c by 0.18%, and the angles too.", "The r²SCAN+rVV10 gap changes by −6 meV when squeezed and by +8 meV when stretched, so dE/d ln V is 0.34 eV and dE/dP is −9.3 meV per GPa.", "The least direct gap changes by −37 meV when squeezed and by +40 meV when stretched, so its dE/d ln V is 1.94 eV and its dE/dP is −53.0 meV per GPa.", "The integral of the spin density's size, which is 0.13 μB per atom, changes by 0.00% when squeezed and by 0.00% when stretched, so d ln m/d ln V is 0.00. The net moment doesn't change.", "In this method a strain lowers the structure's energy, so it is mechanically unstable, and these results are for it with its symmetry kept.", "A slope of under 1 eV in the volume is within the method's error, so even its sign is unsure.", "The remaining notes are on the crystal's structure and ground state.", "The magnetic order is undecided, since the lowest states are too close to rank with confidence."]}, "run_times": {"this_property": ["r²SCAN+rVV10 relaxation in a fixed cell, 9 runs (8 atoms, 384 k-points, spin-polarised): from 12 s (1 step) to 28 s (2 steps) on 16 vCPUs, summing to 3.3 min.", "r²SCAN+rVV10 single point with band energies, 3 runs (8 atoms, 384 k-points, bands at 79 k-points, spin-polarised): 11 to 12 s each on 16 vCPUs (Intel Xeon), summing to 35 s.", "Together these used 62 vCPU-minutes."]}}